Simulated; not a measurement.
{"formula": "TaMo2O6", "space_group": "P4_2nm", "property": "infrared spectrum", "method": {"name": "r²SCAN+U (U = 2.7 eV on Mo), from the harmonic vibrations at Γ and the Born charges, with those charges from Berry phases, and with the electronic permittivity in HSE06", "program": "dft", "known_error": "In our tests of r²SCAN on 200 measured infrared and Raman lines of 41 crystals, half of the frequencies were within 1.6% and nine in ten within 7%, soft ones worst, but no intensity was compared with a measurement; none of those tests was on a magnet."}, "notes": ["In our tests HSE06's electronic permittivity was 5% below the measured one in MnO, and 7 to 25% below PBEsol+U's in four oxides.", "By symmetry, the optical modes are 3B1 + 9B2, seen in Raman spectra alone; 8A1 + 14E, seen in both Raman and infrared spectra; and 3A2, seen in neither.", "Only a few kinds of bond are examined in naming a mode's motion, so it may also stretch others.", "The lines are at their harmonic, transverse frequencies, and a negative one is imaginary. Stability away from Γ wasn't calculated. Intensities are areas, averaged over directions and for a mole of the formula as it's written. A relative one has the largest as 100, and is null where symmetry forbids the line. Brackets give the direction of the field that is absorbed. Only the main shares of the kinetic energy are given.", "The values leave out spin–orbit coupling.", "The remaining notes are on the crystal's structure and ground state.", "The gap in r²SCAN+U may be too narrow, but a U on Mo or W can also open a gap in a crystal that is really a metal.", "r²SCAN+U can choose the wrong magnetic order, or give one to a crystal that really has none.", "With a U, an order of the d orbitals can distort a crystal far more than it really does."], "caution": "Some of these results are doubtful; see the notes after them.", "structure": {"cell": {"a": 4.763, "c": 9.396}, "sites": [["Ta", "2a", 0, 0, 0], ["Mo", "2a", 0, 0, 0.3331], ["Mo", "2a", 0, 0, 0.664], ["O", "4c", 0.1898, 0.1898, 0.1588], ["O", "4c", 0.2012, 0.2012, 0.8394], ["O", "4c", 0.2064, 0.2064, 0.4931]], "relaxed_in": "r²SCAN+U (U = 2.7 eV on Mo)", "starting_structure": "a calculated one from the Alexandria database"}, "values": {"infrared_active_lines": 22, "strongest_line_cm-1": null, "as_calculated_for_the_unstable_structure": {"strongest_line_cm-1": 388, "its_intensity_km_per_mol": 3141, "total_intensity_km_per_mol": 13603, "highest_polar_longitudinal_frequency_cm-1": 797, "lines": [{"frequency_cm-1": -209, "symmetry": "E (⊥ c)", "relative_intensity": 64, "raman_active": true, "kinetic_energy": "O 76%"}, {"frequency_cm-1": 93, "symmetry": "E (⊥ c)", "relative_intensity": 0, "raman_active": true, "kinetic_energy": "Ta 69%, Mo 25%"}, {"frequency_cm-1": 136, "symmetry": "B1", "relative_intensity": null, "raman_active": true, "kinetic_energy": "O 100%"}, {"frequency_cm-1": 150, "symmetry": "B2", "relative_intensity": null, "raman_active": true, "kinetic_energy": "Ta 63%, Mo 32%"}, {"frequency_cm-1": 168, "symmetry": "E (⊥ c)", "relative_intensity": 13, "raman_active": true, "kinetic_energy": "Mo 73%, O 18%"}, {"frequency_cm-1": 215, "symmetry": "E (⊥ c)", "relative_intensity": 3, "raman_active": true, "kinetic_energy": "Mo 42%, Ta 35%, O 23%"}, {"frequency_cm-1": 215, "symmetry": "B2", "relative_intensity": null, "raman_active": true, "kinetic_energy": "Mo 57%, Ta 28%"}, {"frequency_cm-1": 224, "symmetry": "A1 (∥ c)", "relative_intensity": 19, "raman_active": true, "kinetic_energy": "Ta 57%, Mo 28%, O 15%"}, {"frequency_cm-1": 235, "symmetry": "A2", "relative_intensity": null, "raman_active": false, "kinetic_energy": "O 100%"}, {"frequency_cm-1": 241, "symmetry": "E (⊥ c)", "relative_intensity": 5, "raman_active": true, "kinetic_energy": "Mo 76%, O 19%"}, {"frequency_cm-1": 244, "symmetry": "A2", "relative_intensity": null, "raman_active": false, "kinetic_energy": "O 100%"}, {"frequency_cm-1": 252, "symmetry": "B2", "relative_intensity": null, "raman_active": true, "kinetic_energy": "Mo 85%"}, {"frequency_cm-1": 263, "symmetry": "E (⊥ c)", "relative_intensity": 4, "raman_active": true, "kinetic_energy": "O 78%"}, {"frequency_cm-1": 275, "symmetry": "A1 (∥ c)", "relative_intensity": 1, "raman_active": true, "kinetic_energy": "Mo 93%"}, {"frequency_cm-1": 284, "symmetry": "E (⊥ c)", "relative_intensity": 0, "raman_active": true, "kinetic_energy": "Mo 69%, Ta 17%"}, {"frequency_cm-1": 303, "symmetry": "E (⊥ c)", "relative_intensity": 0, "raman_active": true, "kinetic_energy": "O 94%"}, {"frequency_cm-1": 317, "symmetry": "B1", "relative_intensity": null, "raman_active": true, "kinetic_energy": "O 100%"}, {"frequency_cm-1": 348, "symmetry": "E (⊥ c)", "relative_intensity": 28, "raman_active": true, "kinetic_energy": "O 77%, Mo 20%"}, {"frequency_cm-1": 383, "symmetry": "B1", "relative_intensity": null, "raman_active": true, "kinetic_energy": "O 100%"}, {"frequency_cm-1": 388, "symmetry": "A1 (∥ c)", "relative_intensity": 100, "raman_active": true, "kinetic_energy": "O 64%, Mo 36%", "motion": "stretches Mo–O"}, {"frequency_cm-1": 392, "symmetry": "A2", "relative_intensity": null, "raman_active": false, "kinetic_energy": "O 100%"}, {"frequency_cm-1": 425, "symmetry": "E (⊥ c)", "relative_intensity": 3, "raman_active": true, "kinetic_energy": "O 95%", "motion": "stretches Ta–O and Mo–O"}, {"frequency_cm-1": 434, "symmetry": "E (⊥ c)", "relative_intensity": 9, "raman_active": true, "kinetic_energy": "O 94%", "motion": "stretches Mo–O"}, {"frequency_cm-1": 443, "symmetry": "B2", "relative_intensity": null, "raman_active": true, "kinetic_energy": "O 92%", "motion": "stretches Mo–O"}, {"frequency_cm-1": 485, "symmetry": "A1 (∥ c)", "relative_intensity": 0, "raman_active": true, "kinetic_energy": "O 99%", "motion": "stretches Mo–O"}, {"frequency_cm-1": 492, "symmetry": "E (⊥ c)", "relative_intensity": 83, "raman_active": true, "kinetic_energy": "O 93%", "motion": "stretches Mo–O"}, {"frequency_cm-1": 522, "symmetry": "A1 (∥ c)", "relative_intensity": 2, "raman_active": true, "kinetic_energy": "O 99%", "motion": "stretches Mo–O"}, {"frequency_cm-1": 537, "symmetry": "E (⊥ c)", "relative_intensity": 87, "raman_active": true, "kinetic_energy": "O 96%", "motion": "stretches Mo–O and Ta–O"}, {"frequency_cm-1": 552, "symmetry": "B2", "relative_intensity": null, "raman_active": true, "kinetic_energy": "O 93%", "motion": "stretches Mo–O"}, {"frequency_cm-1": 581, "symmetry": "B2", "relative_intensity": null, "raman_active": true, "kinetic_energy": "O 97%", "motion": "stretches Mo–O and Ta–O"}, {"frequency_cm-1": 583, "symmetry": "E (⊥ c)", "relative_intensity": 3, "raman_active": true, "kinetic_energy": "O 96%", "motion": "stretches Mo–O and Ta–O"}, {"frequency_cm-1": 613, "symmetry": "B2", "relative_intensity": null, "raman_active": true, "kinetic_energy": "O 94%", "motion": "stretches Mo–O"}, {"frequency_cm-1": 616, "symmetry": "A1 (∥ c)", "relative_intensity": 0, "raman_active": true, "kinetic_energy": "O 100%", "motion": "stretches Mo–O"}, {"frequency_cm-1": 672, "symmetry": "A1 (∥ c)", "relative_intensity": 8, "raman_active": true, "kinetic_energy": "O 99%", "motion": "stretches Mo–O"}, {"frequency_cm-1": 713, "symmetry": "B2", "relative_intensity": null, "raman_active": true, "kinetic_energy": "O 93%", "motion": "stretches Ta–O and Mo–O"}, {"frequency_cm-1": 797, "symmetry": "A1 (∥ c)", "relative_intensity": 0, "raman_active": true, "kinetic_energy": "O 100%", "motion": "stretches Ta–O and Mo–O"}, {"frequency_cm-1": 808, "symmetry": "B2", "relative_intensity": null, "raman_active": true, "kinetic_energy": "O 98%", "motion": "stretches Ta–O and Mo–O"}]}}, "ground_state": {"method": "r²SCAN+U", "program": "dft", "energy_above_hull_meV_per_atom": 16, "magnetic_order": "antiferromagnetic"}, "notes_on_the_results": {"notes": ["The second strongest line, at 537 cm⁻¹, is 87% as strong as the strongest, so a small error could make them change places. No line or strength counts as a value, since the structure is unstable.", "The Born charges, as means over directions and each element's atoms, are 8.03 for Ta, 4.44 for Mo and −2.82 for O. A line's dipole needn't follow from the mean Born charges, since their principal values run from 2.47 to 7.26 for Mo and from −5.14 to −1.13 for O.", "An imaginary frequency means that in r²SCAN+U the crystal would distort along that vibration. Moving the atoms along the vibration at 209i cm⁻¹ would lower the space group to Cm or Pc, or further, depending on how its components are combined.", "The remaining notes are on the crystal's structure and ground state.", "The crystal's relaxation began in space group P4_2/mnm with 18 atoms in the primitive cell, and didn't keep that symmetry.", "A U works against bonds between atoms of Mo or W, and favours moments in their place: in our tests with r²SCAN, it removed the pairs of MoO₂'s measured structure, and took the real La₂Mo₂O₇ from 9 to 67 meV per atom above the hull. Here such atoms have moments and lie near enough to bond, so those moments, the structure and any gap may be false, and the crystal may seem more stable than it is."]}, "run_times": {"this_property": ["r²SCAN+U finite-difference Γ-point phonons with their ground state (18 atoms, 100 k-points, spin-polarised): 16 min on 16 vCPUs (AMD EPYC).", "r²SCAN+U single point with Berry-phase polarisation, 22 runs (18 atoms, 256 k-points, spin-polarised): 83 s to 3.2 min each on 16 vCPUs (AMD EPYC), summing to 49 min.", "HSE06 single point (18 atoms, 75 k-points, spin-polarised): 3.4 min on 16 vCPUs (AMD EPYC).", "HSE06 DFPT permittivity and Born charges with their ground state (18 atoms, 75 k-points, 256-point k-mesh for the field's response in a reduced basis, 18-point k-mesh for the exact exchange in that response, spin-polarised): 57 min on 32 vCPUs (AMD EPYC).", "Together these used 48 vCPU-hours."]}}